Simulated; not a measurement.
{"property": "adsorption energy", "adsorbate": "SiH2I2", "adsorbate_name": "diiodosilane", "adsorbate_formula": "H2I2Si", "surface": "bare Pt(111)", "series": ["Adsorption of the disubstituted silanes, SiH2X2, on bare Pt(111), changing the group X", "Adsorption of SiH2I2 on the close-packed faces of bare metals, changing the metal"], "definition": "The energy of the slab with one adsorbate, less those of the relaxed clean slab and the free adsorbate, so that a negative one means binding. It has no zero-point, thermal or spin–orbit term.", "method": "Plane-wave PAW DFT in our DFT code, with a dipole correction and Gaussian smearing of 0.2 eV, extrapolated to none. r²SCAN+rVV10 relaxed the slabs at a cutoff of 570 eV with a Γ-centred 3×3 mesh. rev-vdW-DF2 and vdW-DF2 each relaxed the lowest structure and its references again, with no search of its own (so a looser form may be lower in it) and with the slab scaled to its own lattice, at 510 eV (570 for vdW-DF2). VASP 6.6.1 repeated the main single points at 600 eV, from two starts of the spins and with a free moment. Its slabs had real-space projectors, and each of their starts began with a rough run in RPBE. The free adsorbate is in a box, at Γ with 0.01 eV of smearing. Our DFT code's cutoffs are the middle of a smooth edge, and its single points have its search for lower electronic states. The slab's runs have no spin.", "slab": "The slab was cut from the bulk crystal, with 4 atomic layers. The lowest 2 are held at the bulk's places. Its cell has 64 Pt, and one adsorbate on one side, which is 0.94 per nm².", "search": "The learned potential PET-MAD with D3 and another learned potential proposed poses from 208 starts and 48 further moves. DFT took a few steps in 20 trials, and went on to relax 9. The search was for the whole molecule, and didn't look for its reactions, whose products may lie much lower. Starts were put in contact, so a barrier may lie between the gas and a structure here.", "known_errors": "Against 21 measured energies of atoms, CH₃, CO and NO on late transition metals, most at a higher coverage than ours, r²SCAN+rVV10 failed our check. It missed them by 0.55 eV on average (23% of their mean), always binding too strongly, and changes between like cases by 0.14 eV (38%). The other methods' errors in the energies were 20% in rev-vdW-DF2, 8% in vdW-DF2 and 8% in RPBE. For CO and NO alone r²SCAN+rVV10's error was 51%, and it put CO on another site on 4 of 5 metals where it is measured on top. None of those adsorbates had Si. Against the RPA on its own structures, on Cu, Ru, Mo and TiN, r²SCAN+rVV10 bound molecules more strongly by 0.42 eV on average (44%, in 38 cases), and atoms and radicals by 0.45 eV (12%, in 17). rev-vdW-DF2 did so by 21% and 13%. In 70 random cases, two searches that were at least as thorough as this one differed by over 0.05 eV in five (by up to 1.2 eV, or about 50%), and in a sixth only one of them found a minimum with the molecule whole. So a lower structure is missed in a few per cent or more. In 25 cases, 1.3 to 2 times the area moved the energy by 0.02 eV on average (1%), and 0.19 at most. On ten metallic faces two more held layers moved CO's and O's energies by 0.06 eV on average (2%), and by 0.13 at most.", "notes": ["The energies here count from the unsheared slab, with the crystal's own stacking."], "outcome": "No start stayed whole when DFT relaxed it, even one that began with no bond to the surface, so there is no value for the whole adsorbate. The rest is for the lowest product of those starts or of the same at other sites, which needn't be the lowest that there is.", "energy_of_that_product_eV": {"r²SCAN+rVV10": -5.02, "rev-vdW-DF2": -4.44, "vdW-DF2": -3.02, "r²SCAN+rVV10 in VASP": -4.96}, "agreement": "The 3 functionals agree on the sign. They span 2.00 eV, or 40% of r²SCAN+rVV10's value.", "in_r²SCAN+rVV10": {"geometry": {"about": "A bond here is a distance within 0.4 Å of the sum of two covalent radii, or 0.3 Å with H.", "binding": "It is split into SiH (bonded to the surface's Pt), H (bonded to the surface's Pt) and 2 × I (bonded to the surface's Pt). Within the adsorbate 1 Si–H and 2 I–Si bonds opened.", "bonds_to_the_surface": {"adsorbate Si (which had bonds to 2 H and 2 I) to surface Pt": {"ang": [2.27, 2.27, 2.29], "bond_index_ICOBI": [0.66, 0.65, 0.62]}, "adsorbate I (which had bonds to 1 Si) to surface Pt": {"ang": [2.68, 2.69, 2.7, 2.7, 2.71, 2.71], "bond_index_ICOBI": [0.29, 0.28, 0.28, 0.28, 0.28, 0.27]}, "adsorbate H (which had bonds to 1 Si) to surface Pt": {"ang": [1.74, 1.74], "bond_index_ICOBI": [0.32, 0.32]}}, "height_of_its_lowest_Si_over_the_outermost_Pt_ang": 1.66, "its_most_changed_bonds_free_and_adsorbed_ang": {"Si–H": [[1.475, 1.486]]}, "largest_move_in_the_slab_but_for_H_ang": {"Pt": 0.25}, "shortest_distance_to_its_periodic_images_ang": 4.43}, "rVV10's_term_within_the_whole_eV": -0.84, "bader_charges_e": {"net_on_the_adsorbate's_atoms": 1.74, "at_its_closest_bonds_before_and_after": {"adsorbate Si (which had bonds to 2 H and 2 I)": [2.51, 2.26], "adsorbate I (which had bonds to 1 Si)": [-0.59, 0.07], "adsorbate H (which had bonds to 1 Si)": [-0.67, -0.01], "surface Pt": [-0.05, -0.5]}}, "dipole_of_the_free_adsorbate_debye": 0.78, "work_function_clean_and_covered_eV": [5.82, 4.72], "d_band_centre_of_the_clean_site_from_the_fermi_level_eV": {"Pt": -2.36}, "structure": {"about": "In Å, from the slab's nearest atom, with z along the outward normal.", "cell_ang": [[11.102, 0.0, 0.0], [-5.551, 9.615, 0.0], [0.0, 0.0, 28.0]], "adsorbate": ["Si 4.25 -0.84 1.65", "H 4.29 -0.84 3.13", "H 1.29 -0.04 1.17", "I 8.38 1.62 2.07", "I 4.17 4.05 2.08"], "nearest_atoms_of_the_slab": ["Pt 0.00 0.00 0.00", "Pt 2.72 0.02 0.19", "Pt 4.18 -2.48 0.09", "Pt 5.62 0.00 0.05", "Pt 1.42 -2.41 -0.06", "Pt 9.81 2.46 -0.04", "Pt 2.71 4.86 -0.04", "Pt 4.15 2.35 -0.02", "Pt 5.64 4.88 -0.03", "Pt 8.36 -0.09 -0.03", "Pt 6.92 2.44 -0.07", "Pt 1.40 2.44 -0.09", "Pt 6.95 -2.42 -0.03", "Pt 1.43 0.78 -2.31", "Pt -1.35 -2.41 -0.07", "Pt 8.38 4.83 -0.07"]}}, "as_the_other_functionals_relaxed_it": {"rev-vdW-DF2": {"lattice_longer_by_percent": 0.7, "bond_from_its_Si_to_Pt_ang": 2.28}, "vdW-DF2": {"lattice_longer_by_percent": 4.9, "bond_from_its_Si_to_Pt_ang": 2.32}}, "orbital_levels_from_the_vacuum_eV": {"about": "An empty level within 1.2 eV of the vacuum is left out.", "r²SCAN+rVV10": {"free_adsorbate": {"highest_filled": -6.93, "lowest_empty": -2.03}}}, "runs_below": "They are those on the slab with its adsorbate, and any that ran out of memory. The references' had like inputs, and are left out with their warnings. The first steps were stopped after six on purpose, which our DFT code can call a failure.", "run_times": ["relaxations with a learned potential, and not DFT (69 atoms): 39 s on one shared H100.", "search for poses with the learned potential PET-MAD-S 1.6.0 and D3 (69 atoms): 612 s on 16 vCPUs (Intel Xeon).", "r²SCAN+rVV10 first steps from several poses in our DFT code, 5 runs (69 atoms): 1,188 to 3,822 s each on 8 vCPUs (AMD EPYC, Intel Xeon).", "r²SCAN+rVV10 relaxation in our DFT code, 7 runs (69 atoms): 208 to 3,244 s each on 8 vCPUs (AMD EPYC, Intel Xeon).", "r²SCAN+rVV10 single point in our DFT code, 2 runs (69 atoms): 269 to 892 s each on 8 vCPUs (AMD EPYC).", "rev-vdW-DF2 relaxation in our DFT code (69 atoms): 227 s on 8 vCPUs (AMD EPYC).", "rev-vdW-DF2 single point in our DFT code (69 atoms): 127 s on 8 vCPUs (AMD EPYC).", "vdW-DF2 relaxation in our DFT code (69 atoms): 894 s on 8 vCPUs (Intel Xeon).", "vdW-DF2 single point in our DFT code (69 atoms): 84 s on 16 vCPUs (AMD EPYC)."]}